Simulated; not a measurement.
{"formula": "Co2Ni", "space_group": "Cmcm", "property": "Bader charges", "method": {"name": "r²SCAN, with Bader's analysis of the density", "program": "our DFT code", "known_error": "In our tests on over 100 crystals, our DFT code's and VASP's mean charges of an element differed by 0.01 e in the median, and by about 0.3 e at most, in perchlorates, where our DFT code's match a calculation with all the electrons."}, "notes": ["A Bader charge is not an oxidation state: in a salt it's usually smaller, and in an alloy it also counts how the atoms share the space.", "Our own script averages the atoms' charges, and gives any maximum of the density on a bond between two like atoms of a non-metal or metalloid to those atoms.", "Electrons between the atoms, as in an electride, count as an atom's unless the density has a maximum there.", "The remaining notes are on the crystal's structure and ground state.", "r²SCAN puts the magnetic metals Cr, Fe and Co too low in energy beside many of their compounds, so one that has been made can seem unstable, most of all where that element is among its competing phases.", "r²SCAN can give a metal moments that are too large, or that the real one lacks, and can choose the wrong order."], "values": {"mean_charges_e": {"Co": 0.08, "Ni": -0.16}, "mean_basin_volumes_Å3": {"Co": 10.5, "Ni": 10.8}}, "structure": {"cell": {"a": 7.41, "b": 4.304, "c": 3.984}, "sites": [["Co", "8g", 0.1675, 0.1626, 0.25], ["Ni", "4c", 0, 0.6608, 0.25]], "relaxed_in": "r²SCAN", "starting_structure": "a calculated one from the Alexandria database"}, "ground_state": {"method": "r²SCAN", "program": "our DFT code", "energy_above_hull_meV_per_atom": 15, "magnetic_order": "ferromagnetic"}, "run_times": {"this_property": ["Our DFT code, r²SCAN single point with Bader charges (6 atoms, 1,344 k-points, spin-polarised): 1.9 min on 4 vCPUs (AMD EPYC)."]}}